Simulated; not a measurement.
{"series": "Wet etching by water, with 3 further water molecules: M(OH)₃–NHM(OH)₃", "what_changes": "the element M", "about": "These values are gathered from the members' own records, and the series may have further members that aren't given here. A pair of members is compared in the methods that have both. The methods disagree on it if two put it in opposite orders, each by more than any stated margin, and it's otherwise too close to tell if one is within that margin. Signs are counted likewise. A percentage is null where the mean size is within the margin. Agreement between methods doesn't show that they're right.", "quantities": [{"quantity": "the free-energy barrier at 25 °C, in kJ/mol, as the largest rise from the separate reactants, their complex or an intermediate", "methods_and_checks": ["Each cluster is a free molecule, whose name gives the bond that breaks after a dash, or as atoms 1 and 2 of its SMILES, and one step's rate isn't a film's etch rate. The functionals' values are def2-TZVPD single points by PySCF 2.15.1, in SMD water unless another continuum is named, on B3LYP-D4's structures, which a learned potential proposed, and with B3LYP-D4's vibrations. Any CCSD(T) is Psi4 1.11's DLPNO, with MP2's correction to the basis limit and ωB97M-V's solvation. The separate reactants are the cluster alone, and the etchant with its waters, each at 1 mol/L but for water, which is pure. Every method's barrier is along the path whose top is the lowest found by ωB97M-V, though it may start from a minimum beside that path, and every method's highest free energy is on that same path, which needn't be the lowest by the other methods. These calculations missed their check against measurements. ωB97M-V's barriers are 13 kJ/mol (17%) off on average for molecules in water, and order 49 of 53 clearly different pairs rightly, but its differences are about as far off as the measured ones are large. Against films' etch rates it's 27 kJ/mol (30%) off for Si, Ge and their compounds, and 44 (54%) too low for metals' oxides. It orders only 24 of 35 clear pairs of films rightly, and wrongly makes nitride faster than silica in dilute HF, and Ge slower than Si in H₂O₂.", {"for": ["Sn(OH)₃–NHSn(OH)₃", "Ti(OH)₃–NHTi(OH)₃", "Zr(OH)₃–NHZr(OH)₃", "Hf(OH)₃–NHHf(OH)₃"], "about": "A metal starts with at most four neighbours here, fewer than it has in many solids, and so may react far more easily than its film. Its levels include its uptake of water, which is taken to be fast, so they aren't like for like with a nonmetal's. It can take up only the case's own few waters, which it shares with any second metal, so it may still have too few."}], "members": [{"member": "Si(OH)₃–NHSi(OH)₃", "note": "Associative.", "ωB97M-V": 74.2, "PBE0-D3(BJ)": 63.9, "r²SCAN-D4": 55.4, "LC-ωPBE-D3(BJ)": 69.8, "ωB97M-V in C-PCM": 82.6}, {"member": "Ge(OH)₃–NHGe(OH)₃", "note": "Associative.", "ωB97M-V": 62.9, "LC-ωPBE-D3(BJ)": 67.3, "ωB97M-V in C-PCM": 69.2}, {"member": "Sn(OH)₃–NHSn(OH)₃", "note": "Hydrolysis.", "ωB97M-V": 69.3, "PBE0-D3(BJ)": 62.1, "r²SCAN-D4": 71.4, "LC-ωPBE-D3(BJ)": 70.6, "ωB97M-V in C-PCM": 71.1}, {"member": "Ti(OH)₃–NHTi(OH)₃", "note": "Hydrolysis. The cluster's form has NH₂(Ti)(Ti) and O(Ti) in place of the named form's NH(Ti)(Ti) and OH(Ti), since none was found that is clearly lower by ωB97M-V.", "ωB97M-V": 13.8, "PBE0-D3(BJ)": 22.7, "r²SCAN-D4": 14.5, "LC-ωPBE-D3(BJ)": 21.9, "ωB97M-V in C-PCM": 7.9}, {"member": "Zr(OH)₃–NHZr(OH)₃", "note": "Hydrolysis. The cluster's form has NH₂(Zr)(Zr) and O(Zr) in place of the named form's NH(Zr)(Zr) and OH(Zr), since none was found that is clearly lower by ωB97M-V. Its record lists a doubt.", "ωB97M-V": 54.2, "PBE0-D3(BJ)": 45.3, "r²SCAN-D4": 46.2, "LC-ωPBE-D3(BJ)": 56.1, "ωB97M-V in C-PCM": 67.5}, {"member": "Hf(OH)₃–NHHf(OH)₃", "note": "Hydrolysis.", "ωB97M-V": 68.6, "PBE0-D3(BJ)": 61.7, "r²SCAN-D4": 61.0, "LC-ωPBE-D3(BJ)": 71.9, "ωB97M-V in C-PCM": 83.8}]}, {"quantity": "the path's highest free energy above the separate reactants at 25 °C, in kJ/mol", "methods_and_checks": ["Each cluster is a free molecule, whose name gives the bond that breaks after a dash, or as atoms 1 and 2 of its SMILES, and one step's rate isn't a film's etch rate. The functionals' values are def2-TZVPD single points by PySCF 2.15.1, in SMD water unless another continuum is named, on B3LYP-D4's structures, which a learned potential proposed, and with B3LYP-D4's vibrations. Any CCSD(T) is Psi4 1.11's DLPNO, with MP2's correction to the basis limit and ωB97M-V's solvation. The separate reactants are the cluster alone, and the etchant with its waters, each at 1 mol/L but for water, which is pure. Every method's barrier is along the path whose top is the lowest found by ωB97M-V, though it may start from a minimum beside that path, and every method's highest free energy is on that same path, which needn't be the lowest by the other methods. These calculations missed their check against measurements. ωB97M-V's barriers are 13 kJ/mol (17%) off on average for molecules in water, and order 49 of 53 clearly different pairs rightly, but its differences are about as far off as the measured ones are large. Against films' etch rates it's 27 kJ/mol (30%) off for Si, Ge and their compounds, and 44 (54%) too low for metals' oxides. It orders only 24 of 35 clear pairs of films rightly, and wrongly makes nitride faster than silica in dilute HF, and Ge slower than Si in H₂O₂.", {"for": ["Sn(OH)₃–NHSn(OH)₃", "Ti(OH)₃–NHTi(OH)₃", "Zr(OH)₃–NHZr(OH)₃", "Hf(OH)₃–NHHf(OH)₃"], "about": "A metal starts with at most four neighbours here, fewer than it has in many solids, and so may react far more easily than its film. Its levels include its uptake of water, which is taken to be fast, so they aren't like for like with a nonmetal's. It can take up only the case's own few waters, which it shares with any second metal, so it may still have too few."}], "members": [{"member": "Si(OH)₃–NHSi(OH)₃", "ωB97M-V": 74.2, "PBE0-D3(BJ)": 63.9, "r²SCAN-D4": 53.6, "LC-ωPBE-D3(BJ)": 69.8, "ωB97M-V in C-PCM": 82.6}, {"member": "Ge(OH)₃–NHGe(OH)₃", "ωB97M-V": 62.9, "LC-ωPBE-D3(BJ)": 67.3, "ωB97M-V in C-PCM": 69.2}, {"member": "Sn(OH)₃–NHSn(OH)₃", "ωB97M-V": -38.2, "PBE0-D3(BJ)": -28.7, "r²SCAN-D4": -54.2, "LC-ωPBE-D3(BJ)": -32.9, "ωB97M-V in C-PCM": -40.3}, {"member": "Ti(OH)₃–NHTi(OH)₃", "ωB97M-V": -7.3, "PBE0-D3(BJ)": 5.6, "r²SCAN-D4": -14.4, "LC-ωPBE-D3(BJ)": 5.3, "ωB97M-V in C-PCM": -22.5}, {"member": "Zr(OH)₃–NHZr(OH)₃", "ωB97M-V": -98.2, "PBE0-D3(BJ)": -73.3, "r²SCAN-D4": -94.5, "LC-ωPBE-D3(BJ)": -92.6, "ωB97M-V in C-PCM": -143.2}, {"member": "Hf(OH)₃–NHHf(OH)₃", "ωB97M-V": -112.3, "PBE0-D3(BJ)": -87.3, "r²SCAN-D4": -110.0, "LC-ωPBE-D3(BJ)": -111.5, "ωB97M-V in C-PCM": -140.1}]}, {"quantity": "the free energy of the whole reaction with the neutral reagent, between separate molecules with no explicit water at 25 °C, in kJ/mol", "methods_and_checks": ["Each cluster is a free molecule, whose name gives the bond that breaks after a dash, or as atoms 1 and 2 of its SMILES, and one step's rate isn't a film's etch rate. The functionals' values are def2-TZVPD single points by PySCF 2.15.1, in SMD water unless another continuum is named, on B3LYP-D4's structures, which a learned potential proposed, and with B3LYP-D4's vibrations. Any CCSD(T) is Psi4 1.11's DLPNO, with MP2's correction to the basis limit and ωB97M-V's solvation. The separate reactants are the cluster alone, and the etchant with its waters, each at 1 mol/L but for water, which is pure.", "Against eight measured equilibria, ωB97M-V's net reactions are 28 kJ/mol (109%) too favourable for the four in which HF replaces a borate's OH, and 6 (47%) off on average for the rest."], "members": [{"member": "Si(OH)₃–NHSi(OH)₃", "ωB97M-V": -41.4, "PBE0-D3(BJ)": -37.3, "r²SCAN-D4": -42.6, "LC-ωPBE-D3(BJ)": -37.7, "CCSD(T)": -40.2, "ωB97M-V in C-PCM": -44.0}, {"member": "Ge(OH)₃–NHGe(OH)₃", "ωB97M-V": -22.6, "PBE0-D3(BJ)": -20.3, "r²SCAN-D4": -25.4, "LC-ωPBE-D3(BJ)": -19.3, "CCSD(T)": -20.7, "ωB97M-V in C-PCM": -23.0}, {"member": "Sn(OH)₃–NHSn(OH)₃", "ωB97M-V": -19.1, "PBE0-D3(BJ)": -17.5, "r²SCAN-D4": -23.2, "LC-ωPBE-D3(BJ)": -15.5, "CCSD(T)": -15.2, "ωB97M-V in C-PCM": -18.8}, {"member": "Ti(OH)₃–NHTi(OH)₃", "note": "The form of [OH][Ti]([OH])([OH])[NH][Ti]([OH])([OH])[OH] that is used has NH₂(Ti)(Ti) and O(Ti) in place of the named form's NH(Ti)(Ti) and OH(Ti), since none was found that is clearly lower by ωB97M-V. The form of [NH2][Ti]([OH])([OH])[OH] that is used has NH₃(Ti) and O(Ti) in place of the named form's NH₂(Ti) and OH(Ti), since none was found that is clearly lower by ωB97M-V.", "ωB97M-V": -76.1, "PBE0-D3(BJ)": -71.9, "r²SCAN-D4": -77.0, "LC-ωPBE-D3(BJ)": -73.9, "CCSD(T)": -69.2, "ωB97M-V in C-PCM": -82.9}, {"member": "Zr(OH)₃–NHZr(OH)₃", "note": "The form of [OH][Zr]([OH])([OH])[NH][Zr]([OH])([OH])[OH] that is used has NH₂(Zr)(Zr) and O(Zr) in place of the named form's NH(Zr)(Zr) and OH(Zr), since none was found that is clearly lower by ωB97M-V. The form of [NH2][Zr]([OH])([OH])[OH] that is used has NH₃(Zr) and O(Zr) in place of the named form's NH₂(Zr) and OH(Zr), since none was found that is clearly lower by ωB97M-V.", "ωB97M-V": -75.2, "PBE0-D3(BJ)": -70.0, "r²SCAN-D4": -73.9, "LC-ωPBE-D3(BJ)": -73.9, "CCSD(T)": -74.9, "ωB97M-V in C-PCM": -82.9}, {"member": "Hf(OH)₃–NHHf(OH)₃", "ωB97M-V": -64.7, "PBE0-D3(BJ)": -59.8, "r²SCAN-D4": -63.0, "LC-ωPBE-D3(BJ)": -66.5, "CCSD(T)": -59.2, "ωB97M-V in C-PCM": -67.6}], "agreement": {"margin": 4.0, "all methods": {"on_each_member's_sign": {"agree": 6, "disagree": 0}, "on_each_pair's_order": {"agree": 13, "disagree": 0, "too_close_to_tell": 2}}, "PBE0-D3(BJ) against ωB97M-V": {"on_each_member's_sign": {"agree": 6, "disagree": 0}, "on_each_pair's_order": {"agree": 13, "disagree": 0, "too_close_to_tell": 2}, "mean_difference": 3.72, "mean_absolute_difference_as_percent_of_the_mean_size": 7.5, "mean_absolute_difference_in_changes_between_members_as_percent_of_their_mean_size": 5.6}, "r²SCAN-D4 against ωB97M-V": {"on_each_member's_sign": {"agree": 6, "disagree": 0}, "on_each_pair's_order": {"agree": 13, "disagree": 0, "too_close_to_tell": 2}, "mean_difference": -1.0, "mean_absolute_difference_as_percent_of_the_mean_size": 4.0, "mean_absolute_difference_in_changes_between_members_as_percent_of_their_mean_size": 8.9}, "LC-ωPBE-D3(BJ) against ωB97M-V": {"on_each_member's_sign": {"agree": 6, "disagree": 0}, "on_each_pair's_order": {"agree": 13, "disagree": 0, "too_close_to_tell": 2}, "mean_difference": 2.05, "mean_absolute_difference_as_percent_of_the_mean_size": 5.3, "mean_absolute_difference_in_changes_between_members_as_percent_of_their_mean_size": 7.6}, "CCSD(T) against ωB97M-V": {"on_each_member's_sign": {"agree": 6, "disagree": 0}, "on_each_pair's_order": {"agree": 13, "disagree": 0, "too_close_to_tell": 2}, "mean_difference": 3.28, "mean_absolute_difference_as_percent_of_the_mean_size": 6.6, "mean_absolute_difference_in_changes_between_members_as_percent_of_their_mean_size": 10.3}, "ωB97M-V in C-PCM against ωB97M-V": {"on_each_member's_sign": {"agree": 6, "disagree": 0}, "on_each_pair's_order": {"agree": 13, "disagree": 0, "too_close_to_tell": 2}, "mean_difference": -3.35, "mean_absolute_difference_as_percent_of_the_mean_size": 6.9, "mean_absolute_difference_in_changes_between_members_as_percent_of_their_mean_size": 12.8}}}]}